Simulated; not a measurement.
{"formula": "Ti5MnCo4", "space_group": "P4/mmm", "property": "optical response and colour of a metal", "method": {"name": "r²SCAN", "program": "dft", "known_error": "In our tests on 21 metals, its reflectance near 633 nm missed the measured one by 4 percentage points in the median, but by 19 to 28 in copper, TiN and AuAl₂, and in an earlier test by 38 in VN."}, "notes": ["The spectrum is that of independent particles, without local fields or spin–orbit coupling. The free electrons' damping isn't calculated, but taken as 0.1 eV. The transitions between bands are smeared by 0.1 eV, and their lifetimes, which would smooth peaks and dips, are left out.", "A reflectance is a flat surface's at normal incidence, and the colour is that of its mirror reflection in daylight. They and ε are means over polarisations. The film is free-standing and has that mean ε, and the sunlight is AM1.5G. The sphere is far smaller than the wavelength, and a value for a range is a mean over photon energy.", "These are the figures of the magnetic order that is given, and can change much with that order. The plasma energy and colour can be far off if the moments are false.", "The lowest plasmon is taken as the first energy at which ε₁ rises through zero with an ε₂ under 2, or under 5 if that zero is sharp. The strongest peak of energy loss can lie far higher. Over 8 eV ε₁ often grazes zero, so the plasmon can be many eV wide, and another zero could have counted. Its energy hasn't been tested against measurement.", "The remaining notes are on the crystal's structure and ground state.", "r²SCAN can give a metal moments that are too large, or that the real one lacks, and can choose the wrong order."], "caution": "The crystal's structure or ground state is in some doubt; see the notes after the results.", "structure": {"cell": {"a": 2.979, "c": 14.892}, "sites": [["Ti", "1a", 0, 0, 0], ["Ti", "2g", 0, 0, 0.2016], ["Ti", "2g", 0, 0, 0.404], ["Mn", "1d", 0.5, 0.5, 0.5], ["Co", "2h", 0.5, 0.5, 0.1007], ["Co", "2h", 0.5, 0.5, 0.2993]], "relaxed_in": "r²SCAN", "starting_structure": "a calculated one from the Alexandria database"}, "values": {"unscreened_plasma_energy_of_free_electrons_eV": 3.69, "least_unscreened_plasma_energy_over_polarisations_eV": 3.02, "polarisation_of_plasmon_and_onset": "across c", "lowest_plasmon_eV": 15.93, "interband_onset_eV": null, "reflectance_percent": {"450 nm": 56, "550 nm": 52, "633 nm": 52, "650 nm": 51}, "permittivity_at_633_nm": {"ε1": 14, "ε2": 24}, "interband_ε2": {"0.5 eV": 49, "0.75 eV": 21, "1 eV": 15, "1.25 eV": 15, "1.5 eV": 19, "2 eV": 23, "3 eV": 28, "5 eV": 9.6}, "colour_CIELAB": {"L*": 77, "a*": 1, "b*": -4, "C*": 4}, "sunlight_absorbed_by_an_opaque_piece_percent": 47, "daylight_through_a_10_nm_film_percent": 17, "width_of_hyperbolic_range_eV": 0.0, "absorption_of_a_small_sphere_in_water_um2_per_um3": {"400 to 700 nm": 7.7, "700 to 1350 nm": 4.6}, "mean_interband_ε2_from_800_to_2500_nm": 20}, "ground_state": {"method": "r²SCAN", "program": "dft", "energy_above_hull_meV_per_atom": 0, "magnetic_order": "ferromagnetic", "kind_of_order_is_decided_in_this_method": false}, "notes_on_the_results": {"notes": ["The free electrons' plasma energy is 3.69 eV (4.0 across c and 3.0 along c). The plasmon is given for light polarised across c, where the crystal conducts best. That polarisation's ε₁ first rises through zero at 0.92 eV, but with an ε₂ of 16 that is too damped to count as a plasmon. The lowest zero that is sharp, or has little loss, is the plasmon at 15.93 eV.", "Up to 8 eV, the mean ε₂ of the transitions between bands has a local peak of 28 at 2.8 eV. For light polarised across c, the ε₂ of the transitions between bands is already over 1 at 0.3 eV, the lowest energy that is looked at, so no onset is given. A clear window, in which it stays under 1 just above the plasmon, is looked for only where the plasmon lies under 5 eV.", "At 633 nm, depending on the polarisation, it reflects 52% across c and 50% along c, a contrast of 3 points by the unrounded values.", "Between 0.5 and 5 eV, a small sphere of it in water absorbs with its most prominent peak at 0.99 eV, where its cross-section for each volume is 5.6 μm² per μm³ and ε is −5.5 + 19i for the polarisation that absorbs most. By 5 eV that cross-section has risen further, to 49. The sphere's plasmon needs ε₁ near −3.5 and a small ε₂.", "From 0.92 eV to 1.08 eV, ε₁ is negative for one polarisation and positive for another, and that is the widest of several such stretches. But to count as hyperbolic it has to be larger in size than ε₂ in both, and no such range is 0.05 eV wide. Within that stretch it comes nearest at 0.99 eV, where ε is 4.5 + 15i across c and −5.5 + 19i along c.", "The remaining notes are on the crystal's structure and ground state.", "The magnetic order is undecided, since the lowest states are too close to rank with confidence."]}, "run_times": {"this_property": ["r²SCAN single point with independent-particle optics (10 atoms, 676 k-points, 338-point k-mesh for the optics, 168 bands, k·p interpolation between the k-points, spin-polarised): 5.0 min on 4 vCPUs (AMD EPYC)."]}}